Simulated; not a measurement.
{"formula": "MnAu4Sn", "space_group": "P4/mmm", "property": "plasma frequency and Fermi velocity", "method": {"name": "r²SCAN", "program": "The DFT code and BoltzTraP2 26.3.1", "known_error": "In our tests on 28 metals, its plasma frequencies missed the measured ones by 13% in the median and were mostly too high, most of all in the magnets Fe and FeSn, at 1.7 and 2.6 times the measured."}, "notes": ["BoltzTraP2 interpolated the bands from 630 irreducible k-points. The sums over the Fermi surface are at 300 K, without spin–orbit coupling. The plasma frequency is Drude's, unscreened. All electrons are taken to have one mean free path λ, which isn't calculated. Correlations that make electrons heavier are left out.", "These are the figures of the magnetic order that is given, and can change much with that order.", "The remaining notes are on the crystal's structure and ground state.", "r²SCAN can give a metal moments that are too large, or that the real one lacks, and can choose the wrong order."], "structure": {"cell": {"a": 3.591, "c": 8.58}, "sites": [["Mn", "1a", 0, 0, 0], ["Au", "2g", 0, 0, 0.3228], ["Au", "2h", 0.5, 0.5, 0.1583], ["Sn", "1d", 0.5, 0.5, 0.5]], "relaxed_in": "r²SCAN", "starting_structure": "a calculated one from the Alexandria database"}, "values": {"plasma_frequency_eV": 5.35, "rms_fermi_velocity_1e5_m_per_s": 8.38, "resistivity_times_mean_free_path_1e-16_ohm_m2": 15.8, "lowest_plasma_frequency_eV": 3.04, "highest_plasma_frequency_eV": 6.19, "resistivity_times_mean_free_path_along_best_axis_1e-16_ohm_m2": 12.2, "resistivity_times_mean_free_path_along_worst_axis_1e-16_ohm_m2": 38.6}, "ground_state": {"method": "r²SCAN", "program": "dft", "energy_above_hull_meV_per_atom": 59, "magnetic_order": "antiferromagnetic"}, "notes_on_the_results": {"notes": ["The plasma frequency is 6.19 eV in the ab plane and 3.04 along c, with a root mean square of 5.35. On their own k-mesh, these sums have 0.29 states per eV and atom at the Fermi level.", "The resistivity times λ is 12.2 × 10⁻¹⁶ Ω m² in the ab plane and 38.6 along c, with a harmonic mean of 15.8."]}, "run_times": {"this_property": ["r²SCAN single point with band energies, 8 runs (12 atoms, 392 k-points, spin-polarised): from 13 s (bands at 45 k-points) to 48 s (bands at 320 k-points) on 16 vCPUs (AMD EPYC), summing to 4.8 min.", "BoltzTraP2, band interpolation and Boltzmann transport, 4 runs (12 atoms, 12 bands): from 11 s (45 irreducible k-points) to 20 s (630 irreducible k-points) on 4 vCPUs (Intel Xeon), summing to 61 s.", "Together these used 80 vCPU-minutes."]}}